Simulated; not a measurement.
{"formula": "C6H4Cl3CsN2O3", "space_group": "P2_1/m", "property": "surface energy and band edges", "of": {"face": "(0 0 1)", "termination": "Cl (out of HCl), with Cl at 0.34 Å, C at 1.56 Å, C at 1.69 Å, H (out of HCl) at 2.48 Å and N at 2.58 Å beneath it as cut"}, "method": {"name": "r²SCAN+rVV10 on a slab, with HSE06 for the band edges that are marked so", "program": "dft", "known_error": "In our tests on ten faces, ionisation energies were on average 0.4 eV off in HSE06 and 0.8 in r²SCAN, and up to 1.1 and 1.7 too low (MgO), and seven faces' affinities 0.3 and 0.4 eV off on average, and up to 0.9 and 1.2; the surface energy is untested."}, "notes": ["The cut isn't flat, but goes round some atoms.", "The cut breaks 8.6 Cs–Cl (3.57 to 3.63 Å) bonds per nm², for the two new faces together.", "The slab is bare and stoichiometric. A learned potential (PET-OMat) chose its cut and starting positions, from which r²SCAN+rVV10 relaxed it, with its middle held. A reconstruction may have been missed.", "The remaining notes are on the crystal's structure and ground state.", "The gap in r²SCAN+rVV10 is typically 20 to 30% too narrow, by our tests."], "structure": {"cell": {"a": 7.035, "b": 6.582, "c": 11.632, "beta": 102.79}, "sites": [["Cs", "2e", 0.2187, 0.25, 0.1242], ["C", "2e", 0.1309, 0.25, 0.8295], ["C", "2e", 0.2061, 0.25, 0.5296], ["C", "2e", 0.2324, 0.25, 0.7279], ["C", "2e", 0.4066, 0.25, 0.5409], ["C", "2e", 0.4327, 0.25, 0.7486], ["C", "2e", 0.5293, 0.25, 0.6549], ["O", "2e", 0.6716, 0.25, 0.1727], ["O", "4f", 0.0914, 0.0799, 0.8674], ["N", "2e", 0.1189, 0.25, 0.6193], ["N", "2e", 0.7237, 0.25, 0.6745], ["H", "2e", 0.801, 0.25, 0.6107], ["H", "2e", 0.8007, 0.25, 0.7585], ["H", "4f", 0.2481, 0.6326, 0.8364], ["Cl", "2e", 0.0499, 0.25, 0.3919], ["Cl", "2e", 0.5156, 0.25, 0.422], ["Cl", "2e", 0.5674, 0.25, 0.8937]], "relaxed_in": "r²SCAN+rVV10", "starting_structure": "a measured one from the Crystallography Open Database", "slab": {"atoms": 76, "thickness_A": 22.7, "surface_cell": {"a": 6.58, "b": 7.03, "gamma": 90.0}}}, "values": {"surface_energy_J_per_m2": 0.21, "ionisation_energy_eV": 6.08, "electron_affinity_eV": 2.41, "ionisation_energy_hse06_eV": 6.5, "electron_affinity_hse06_eV": 2.05, "gap_at_face_eV": 3.67, "tensile_surface_stress_averaged_over_directions_N_per_m": 0.0, "outer_atoms_move_out_from_slab_middle_A": {"Cl": -0.01}}, "ground_state": {"method": "r²SCAN+rVV10", "program": "dft", "energy_above_hull_meV_per_atom": 229, "magnetic_order": "none"}, "run_times": {"this_property": ["The learned potential PET-OMat, first guess at the structure, which DFT may not use (38 atoms): 18 s on 4 vCPUs (AMD EPYC).", "The learned potential PET-OMat, screening and relaxations of candidate slabs, 4 runs: from 5.8 min (at most 128 atoms, 1 face) to 28 min (at most 128 atoms, 12 faces) on 16 vCPUs (AMD EPYC), summing to 54 min.", "r²SCAN+rVV10 relaxation in a fixed cell, 6 runs (cell with vacuum): from 24 s (38 atoms, 9 k-points, 9 steps) to 2.6 min (190 atoms, 4 k-points, 9 steps) on 16 vCPUs (AMD EPYC), summing to 8.0 min.", "r²SCAN+rVV10 single point, 11 runs: from 9 s (38 atoms, 24 k-points) to 77 s (190 atoms, 6 k-points, cell with vacuum) on 16 vCPUs (AMD EPYC), summing to 4.6 min.", "r²SCAN+rVV10 single point (38 atoms, 4 k-points, cell with vacuum): 22 s on 4 vCPUs (AMD EPYC).", "r²SCAN+rVV10 single point with band energies, 4 runs: from 7 s (38 atoms, 18 k-points, bands at 1 k-point) to 2.7 min (190 atoms, 6 k-points, bands at 14 k-points, cell with vacuum) on 16 vCPUs (AMD EPYC), summing to 4.5 min.", "r²SCAN+rVV10 single point with band energies (38 atoms, 12 k-points, bands at 1 k-point): 16 s on 4 vCPUs (AMD EPYC).", "HSE06 single point with band energies (38 atoms, 12 k-points, bands at 2 k-points): 23 s on 16 vCPUs (AMD EPYC).", "HSE06 single point, 3 runs (4 k-points, cell with vacuum): from 27 s (38 atoms) to 3.2 min (114 atoms) on 16 vCPUs (AMD EPYC), summing to 5.0 min.", "Together these used 20 vCPU-hours.", "These runs were for 3 cuts of its faces together."]}}